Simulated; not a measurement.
{"formula": "Ba3Al", "space_group": "Cmcm", "property": "magnetic ground state among collinear orders", "method": {"name": "r²SCAN", "program": "dft", "known_error": "On metals with no moment on V to Ni or in an f shell in our tests, it told rightly whether a magnet has a net moment or is an antiferromagnet in 4 of 7, gave moments to 7 of 18 that have no magnetic order, and made weak magnets' moments several times too large. Its competing phases and elements may have used any of our builds. Put on one zero, their energies agreed within 0.13 meV per atom in nine of ten, but about one magnetic run in fifty ended in another state."}, "notes": ["The moments are spins alone, and a site's is that within a sphere whose radius is about 0.4 of its atom's shortest bond.", "A label such as Ba1 counts that element's sites, in the structure's order."], "caution": "Some of these results are doubtful; see the notes after them.", "values": {"magnetic_order": "antiferromagnetic", "kind_of_order_is_decided_in_this_method": true, "net_moment_μB_per_formula_unit": 0.0, "site_moments_μB": {"Ba1": [0.09, -0.09], "Ba2": [0.06, -0.06], "Al": [0.09, -0.09]}}, "structure": {"cell": {"a": 4.601, "b": 15.868, "c": 11.216}, "sites": [["Ba", "4c", 0, 0.0704, 0.25], ["Ba", "8f", 0, 0.3535, 0.0686], ["Al", "4c", 0, 0.741, 0.25]], "relaxed_in": "r²SCAN", "starting_structure": "a calculated one from the Alexandria database"}, "ground_state": {"method": "r²SCAN", "program": "dft", "energy_above_hull_meV_per_atom": 61}, "notes_on_the_results": {"notes": ["By their coarse meshes of k-points, the list's energies can be several meV off.", "Spins are opposed in half of the Al–Ba1 pairs at 3.55 Å and in half of the Al–Ba2 pairs at 3.55 Å. DFT often gives a metal weak moments that the real one lacks, so this one's may not be real.", "This is the lowest state found from ten collinear starts. The list's distances and energies, per Ba or Al atom, are from rougher runs with fewer k-points, on the structure relaxed from parallel spins. The order that ends lowest has half of Al–Ba1 at 3.56 Å and all of Ba1–Ba1 at 4.77 Å opposed. With the two compared states relaxed and with the full k-points, this state lies 10.5 meV per Ba or Al atom below parallel spins. Most of the moment lies outside the spheres of the atoms that count as magnetic, so these energies aren't couplings between those atoms' spins. The list leaves out the state without moments, which lies at +26.", "In its magnetic order, a distortion shifts atoms by up to 0.03 Å, which is averaged out in the structure that is given."]}}